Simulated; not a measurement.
{"fragment": "NH3", "formula": "H3N", "covered_by": "CH2CHCH2*, 2 in the cell, or 1.9 a nm²", "face": "Ir(111)", "about": "Part of a network of reactions for the thermal atomic layer deposition of Ir on itself. The slab was cut from the crystal at rev-vdW-DF2's lattice (a = 3.859 Å), and is 11.1 Å thick, with its lowest 67% of atoms held. In rev-vdW-DF2's tests of this slab with Cl, CO and an adatom, a finer k-mesh than the energies' moved an energy of adsorption by up to 0.02 eV (1.0%), a wider cell (where the site was the same) by 0.05 eV (2.3%), and more held layers by 0.06 eV (2.9%), where the percentages are of those energies' mean size.", "method": "Plane-wave PAW DFT in our DFT code. rev-vdW-DF2 made the structures and vibrations, from starts that learned potentials proposed, and r²SCAN+rVV10, optB88-vdW and RPBE are single points on those structures. optB88-vdW is close kin to rev-vdW-DF2, so their agreement shows little. RPBE has no dispersion, so it binds large fragments too weakly, to the slab and to each other. A star marks what is adsorbed. Energies are electronic, with no zero-point energy unless they say so. PET-MAD ran with D3 dispersion. The slab is Ir96, with its lowest 64 atoms held, in a cell of 1.03 nm² by 27.5 Å, with a dipole correction. Its k-mesh is 2×2 shifted for structures and 3×3 shifted for energies, which are extrapolated from a Gaussian smearing of 0.2 eV. Each energy had a search for lower electronic states. rev-vdW-DF2's also tested for a magnet, and the other methods have spin only where it found one. In a bond or a structure the slab's atoms are marked (s) and the layer's (l), and z is from the slab's highest atom under the layer alone. Atoms count as bonded within 1.22 times the sum of their covalent radii plus 0.1 Å, and hollows of different stacking aren't told apart. Wavenumbers are with the slab held still, so by the reduced mass the stretch of a bond to one of its atoms is too low, by up to about half where that atom is much the lighter. The layer is held still too, so the stretch of a heavy atom's bond to one of its light atoms can be several times too low. The layer's copies are spectators, and whatever the equation names is added to them. Every structure has that same count, which stay whole on the slab but are arranged anew, and its energy is taken against the layer alone, as its own search arranged it, which needn't be the lowest way. What is added can squeeze the spectators into the rest of a small cell, which can cost more than on a wide face at this coverage. Only a metal atom that is added, bare or in a complex, may bond to spectators, and not if one of its ligands is their like. Any other bond to one counts as another species, and so as another step. Whether such a layer would form, or last at a process's temperature, isn't tested here.", "the_layer_alone_in_rev-vdW-DF2": {"copies_by_their_bonds": {"C to 1 Ir (×3)": 2}}, "known_errors": ["Against 9 binding energies of H, O and small molecules on Ru, Rh and Ir, derived from measurements, the mean absolute error was 0.33 eV (29% of the mean size) in rev-vdW-DF2, 0.49 (43%) in r²SCAN+rVV10, 0.33 (29%) in optB88-vdW and 0.29 (25%) in RPBE. In rev-vdW-DF2, all of them were too strong. RPBE's error is mostly that of NH₃ and two alkanes, which it binds too weakly or not at all. In rev-vdW-DF2, 7 differences between them of over 0.2 eV (0.61 on average) were 25% off, and 100% had the right sign. So rev-vdW-DF2 missed our pass mark (0.2 eV and 25%, with differences under 50% off and 85% right in sign). Trends between faces are barely tested. No measured case had a halogen, a precursor or a large ligand, or was on Mo or a compound.", "That check is of clean faces. Among spectators only two values were checked, water's binding among O on Ru and CO's barrier to burning among O on Rh (with 0.44 of a layer, against the measured 0.5), and the mean absolute error was 0.18 eV (20% of the mean size) in rev-vdW-DF2, 0.33 (37%) in r²SCAN+rVV10, 0.18 (21%) in optB88-vdW and 0.27 (30%) in RPBE. These are too few for a pass.", "A lower arrangement may exist. A fragment that is no step's reactant has seldom had such a start.", "Of 161 random states and tops on covered faces, a search twice as long from another seed found one lower by over 0.1 eV for 29 (18%), by 1.12 eV at most, and only a higher one for 25. It found one for 1 of the 2 that had none.", "In 14 random cases with no spin in the narrower cells, VASP's r²SCAN+rVV10 gave the saddles' heights over their two ends within 0.008 eV of this program's on average (1.0% of their mean size), and 0.04 eV at worst."], "search": "The learned potential PET-MAD relaxed 72 starts, and then 32 changes to the lowest. Another learned potential relaxed the lowest again. DFT relaxed 5 of the proposed structures.", "reaction": "NH3(g) → NH3*", "its_energy_eV": {"covered": {"rev-vdW-DF2": -0.97, "r²SCAN+rVV10": -1.12, "optB88-vdW": -0.96, "RPBE": -0.4, "range": "0.72 eV, 83% of their mean size (0.16 eV without RPBE)", "signs": "agree"}, "clean": {"rev-vdW-DF2": -1.3, "r²SCAN+rVV10": -1.48, "optB88-vdW": -1.28, "RPBE": -0.74}}, "rise_from_the_clean_face_eV": {"rev-vdW-DF2": 0.33, "r²SCAN+rVV10": 0.36, "optB88-vdW": 0.31, "RPBE": 0.34, "range": "0.05 eV, 15% of their mean size (0.05 eV without RPBE)", "signs": "agree"}, "in_rev-vdW-DF2": {"bonded": "N to 1 Ir", "bonded_on_the_clean_face": "N to 1 Ir", "bonds_to_the_slab_Å": {"N1–Ir(s)": [2.16]}, "own_bonds_Å": {"N1–H2": 1.02, "N1–H3": 1.02, "N1–H4": 1.02}, "bader_charge_e": 0.19, "bader_charges_e": {"N1": -0.98, "H2": 0.39, "H3": 0.39, "H4": 0.39}, "work_function_eV": {"the_layer_alone": 4.49, "with_it": 3.85}, "wavenumbers_cm-1": "62 130 132 376 666 669 1140 1565 1567 3298 3421 3430", "to_the_nearest_spectators_Å": ["H3–H(l) 3.05", "H3–H(l) 3.30"], "structure_Å": "N1 0.00 0.00 2.03; H2 0.81 -0.54 2.35; H3 0.06 0.96 2.39; H4 -0.86 -0.45 2.36; Ir(s) -0.01 0.04 -0.13; H(l) 0.75 3.93 2.50; H(l) -2.98 2.23 2.52"}, "run_times": ["a search for a fragment's layers with the learned potential PET-MAD (152 atoms): 3,305 s on 16 vCPUs (AMD EPYC).", "anneals by molecular dynamics, and relaxations with a learned potential, and not DFT (112 atoms): 85 s on one shared H100.", "relaxations with a learned potential, and not DFT, 2 runs (112 to 116 atoms): 1 to 2 s each on one shared H100.", "rev-vdW-DF2 relaxation of a slab in our DFT code, 9 runs (112 to 116 atoms): 121 to 363 s each on 16 vCPUs (AMD EPYC, Intel Xeon).", "rev-vdW-DF2 single point on a slab in our DFT code, with a search for lower electronic states, 4 runs (112 to 116 atoms): 60 to 976 s each on 16 vCPUs (AMD EPYC, Intel Xeon).", "a search for a fragment's poses with the learned potential PET-MAD (100 atoms): 77 s on 16 vCPUs (AMD EPYC).", "a search for a fragment's poses among spectators with the learned potential PET-MAD (116 atoms): 542 s on 16 vCPUs (Intel Xeon).", "r²SCAN+rVV10 single point on a slab in our DFT code, with a search for lower electronic states, 2 runs (112 to 116 atoms): 484 to 1,097 s each on 16 vCPUs (Intel Xeon).", "optB88-vdW single point on a slab in our DFT code, with a search for lower electronic states, 2 runs (112 to 116 atoms): 84 to 121 s each on 16 vCPUs (Intel Xeon).", "RPBE single point on a slab in our DFT code, with a search for lower electronic states, 2 runs (112 to 116 atoms): 62 to 232 s each on 16 vCPUs (AMD EPYC, Intel Xeon).", "rev-vdW-DF2 force constants of an adsorbate by finite differences in our DFT code (116 atoms): 603 s on 16 vCPUs (AMD EPYC)."]}